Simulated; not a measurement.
{"material": "amorphous SiO₂/largely crystalline HfO₂ with an oxide layer of 50% La and 50% Na, at 10.9×10¹⁴ cations/cm²", "family": "thinner and thicker dipole layers between amorphous silica and largely crystalline hafnia", "design": {"dopant": "Na", "codopant": "La", "share": 50, "cations": 12}, "added_cations_1e14_per_cm2": {"La": 5.44, "Na": 5.44}, "method": "Learned potentials made this structure. NEP89 quenched the two films, and PET-MAD relaxed them, and then, with every mass set to 25 u, melted the middle of the stack at 5000 K, held it at 3200 K for 4.5 ps, cooled it to 1400 K in 9 ps and then to 100 K, and relaxed it. r²SCAN at 500 eV (PAW, Γ point, dipole correction) then relaxed it for up to 12 steps, towards 0.12 eV/Å. Atoms tagged 0 stayed where the potentials put them, and those tagged 2 moved as one body. The undoped stacks' and crystalline oxides' values were calculated beforehand in the DFT code, with the same PAW files. A threshold shift is the vacuum step of a blank, which is the same stack with a layer of HfO₂, less this stack's. The blank's layer has as many cations as this one. What HSE06 adds to the blank is taken from a blank with eight. No cell was tested for whether bonds still join the silica to the hafnia.", "check_against_measurements": "At this dose the method failed its check. With La, Al and Y, mean shifts from the blank were 0.37 V off, where predicting no shift gives 0.29, though the three came out in the measured order. From the stack with no layer, which wasn't the check's zero, they were 0.20 V off. The measured values were interpolated or scaled from other doses, and the other elements and quantities are unchecked at this one. Measured with La alone, in other stacks: −55 mV for each 10¹⁴/cm² (Suarez-Segovia et al., IEEE Electron Device Letters), and −0.35 V from a cap of unknown dose (Sato et al., VLSI Symposium 2008). No measured shift was compared for Na.", "limits": "There is no silicon channel, gate metal or fixed charge, and the layer was put at the interface by hand. The potentials have no explicit long-range electrostatics. PET-MAD's energies favour large dipoles more than r²SCAN's do, so it probably exaggerates differences between layers. The slab's free faces can set its gap. The melt's height is fixed by an assumed volume for each oxide, which the added thickness mostly repeats.", "note": "This is one small glass. Its step scatters from glass to glass by 0.6 to 1.2 V, depending on the layer, so only the mean of many is a prediction. A state's shares are as the DFT code divides it among the atoms, and another division would give other shares.", "zero_of_the_shifts": "The blank only adds HfO₂ to HfO₂, which should shift nothing, yet its vacuum step lies 0.41 ± 0.05 V from that of the stack with no layer, for an unknown cause. So the zero of these shifts is unsure by about that much, and those from the blank were mostly more negative than the measured ones.", "threshold_shift_of_all_cells_V": {"mean": -1.613, "standard_error": 0.081, "cells": 126, "mean_from_the_stack_with_no_layer": -1.198}, "r2SCAN": {"vacuum_step_hafnia_less_silica_eV": -0.705, "slab_gap_eV": 4.155, "highest_filled_state_shares": {"O": 0.9, "Si": 0.0, "Hf": 0.01, "Na": 0.01, "La": 0.08}, "lowest_empty_state_shares": {"O": 0.56, "Si": 0.12, "Hf": 0.02, "Na": 0.21, "La": 0.09}, "threshold_shift_V": -1.166, "largest_force_left_eV_per_angstrom": 0.056, "dopants": {"La": {"effective_coordination_number": 4.81, "oxygen_bond_angstrom": 2.389, "share_of_its_oxygens_on_Si": 0.38, "share_of_its_oxygens_on_Hf": 0.58}, "Na": {"effective_coordination_number": 4.34, "oxygen_bond_angstrom": 2.395, "share_of_its_oxygens_on_Si": 0.75, "share_of_its_oxygens_on_Hf": 0.21}}, "Si_O_Si_bridges": 44, "oxygens_on_one_Si": 9, "O_O_bonds": 0}, "structure_from_the_learned_potentials": {"cell_angstrom": [10.5, 10.5, 30.0], "elements": "O Si Si O Si Si O O O O O O O O Si Si O Si O O Si O Si O O O O O O O O O Si Si Si Si O Si O O O O O O O O O Si Si Si O O Si O Si Si Si O O Si O Si O O O O O O O O Si O O O O Hf O Hf Hf O O Hf O O Hf O O O O O O O O O Hf O O O O Hf Hf O Hf Hf Hf O O Hf O Hf O O Hf Hf Hf O Hf O Hf Hf O Hf O O O O O O O O O O O O Hf O O Hf O O Hf Hf O O Na O Na O O Na Na La Na O O La O O La O Na O La O La La O O", "tags": "001111010100100111101010100001111000001110011111100001000101111000001001212112212111211222221112121212211222212222211212111111122121111222211212111111111111111111111111", "positions_angstrom": [[3.792, 8.636, 7.687], [7.759, 6.128, 5.954], [10.402, 2.15, 9.563], [5.191, 8.973, 12.673], [10.421, 8.742, 8.945], [2.052, 9.529, 11.149], [2.529, 9.743, 5.758], [3.908, 5.128, 9.836], [0.84, 8.974, 7.561], [9.94, 7.202, 9.037], [9.82, 1.981, 8.089], [0.315, 0.647, 6.069], [0.769, 9.033, 10.28], [5.934, 2.507, 5.663], [5.158, 8.145, 8.428], [8.459, 10.466, 10.428], [7.916, 3.613, 11.976], [3.075, 1.282, 9.278], [9.657, 1.109, 10.584], [5.305, 6.587, 8.046], [4.277, 2.504, 12.048], [7.894, 6.068, 7.565], [4.163, 5.218, 11.447], [7.062, 10.428, 5.617], [6.855, 3.103, 9.631], [6.581, 5.103, 5.505], [7.075, 1.338, 7.815], [5.059, 8.904, 5.38], [7.426, 7.683, 5.545], [5.227, 8.393, 10.021], [2.932, 8.155, 11.392], [6.943, 0.62, 10.184], [8.116, 3.852, 10.423], [0.003, 4.905, 6.092], [1.467, 10.311, 6.842], [2.9, 5.617, 5.887], [6.392, 8.9, 7.685], [5.436, 4.038, 5.971], [2.641, 5.098, 12.048], [4.963, 6.561, 11.802], [9.74, 3.54, 10.072], [0.161, 3.307, 5.939], [8.515, 2.015, 5.766], [5.012, 3.98, 12.005], [1.698, 10.223, 12.534], [1.498, 2.252, 9.808], [3.816, 2.248, 10.531], [10.424, 3.153, 14.801], [6.185, 1.653, 9.086], [7.073, 1.446, 6.197], [10.377, 5.223, 7.691], [4.625, 1.343, 8.395], [3.629, 8.592, 6.051], [8.299, 5.393, 9.866], [6.535, 8.962, 6.046], [9.963, 1.967, 6.469], [4.356, 5.309, 8.31], [5.224, 1.421, 12.714], [9.2, 5.596, 5.371], [2.323, 4.23, 13.44], [2.985, 10.408, 10.158], [4.538, 8.133, 11.498], [9.014, 9.582, 9.156], [1.372, 5.433, 5.419], [4.016, 4.548, 5.3], [2.956, 5.472, 7.512], [5.168, 4.098, 7.586], [2.117, 0.875, 7.916], [0.966, 2.596, 15.935], [3.246, 7.139, 5.479], [9.157, 5.873, 8.544], [3.036, 2.756, 13.124], [4.273, 7.379, 24.7], [5.833, 8.887, 18.897], [0.776, 10.193, 24.656], [7.55, 7.682, 19.193], [6.809, 5.873, 19.151], [0.775, 3.573, 23.166], [4.276, 8.825, 23.178], [6.698, 0.856, 18.455], [6.027, 4.988, 22.684], [2.643, 5.137, 20.591], [9.23, 6.82, 19.948], [2.805, 5.052, 14.707], [4.274, 3.572, 23.168], [4.35, 6.084, 20.368], [0.516, 6.676, 17.522], [6.027, 10.238, 22.694], [0.774, 4.938, 24.641], [7.772, 10.192, 24.655], [7.777, 4.939, 24.641], [2.525, 4.987, 22.685], [7.855, 3.903, 20.988], [4.305, 9.06, 21.1], [2.666, 10.097, 20.527], [7.772, 2.135, 24.696], [5.492, 9.229, 16.069], [7.772, 7.379, 24.699], [0.765, 3.836, 13.499], [6.024, 6.234, 24.271], [8.076, 2.427, 19.307], [4.273, 2.133, 24.699], [0.775, 8.826, 23.181], [4.153, 8.755, 17.48], [6.162, 2.237, 16.873], [2.525, 2.458, 22.883], [9.525, 7.712, 22.889], [7.775, 8.826, 23.179], [9.523, 10.238, 22.699], [6.022, 10.288, 20.449], [6.024, 7.712, 22.888], [2.524, 10.239, 22.696], [9.524, 6.233, 24.271], [9.523, 0.991, 24.28], [2.524, 6.234, 24.271], [0.719, 9.359, 20.965], [9.351, 10.311, 20.546], [0.775, 2.135, 24.695], [9.77, 5.006, 20.596], [6.024, 0.987, 24.277], [2.73, 4.153, 18.796], [0.484, 7.754, 19.069], [4.136, 3.602, 21.041], [7.846, 7.537, 17.252], [0.858, 3.863, 21.08], [2.192, 1.17, 19.299], [3.752, 6.986, 16.946], [9.524, 2.46, 22.885], [4.279, 10.191, 24.652], [7.691, 8.96, 20.96], [4.276, 4.938, 24.641], [6.031, 4.155, 16.218], [2.352, 8.888, 18.88], [9.744, 1.283, 19.265], [5.861, 4.775, 20.504], [9.525, 4.987, 22.683], [6.023, 2.459, 22.884], [7.773, 3.574, 23.166], [2.525, 7.713, 22.888], [4.407, 0.94, 20.441], [3.792, 2.434, 19.241], [2.524, 0.989, 24.278], [9.352, 9.133, 18.868], [0.775, 7.379, 24.7], [7.259, 7.931, 12.082], [6.483, 1.133, 15.243], [1.707, 7.195, 15.752], [8.05, 2.69, 17.282], [4.133, 2.216, 17.26], [10.297, 10.151, 13.758], [0.69, 4.29, 17.559], [7.842, 9.817, 16.731], [0.951, 1.836, 12.259], [9.935, 10.031, 16.01], [1.098, 6.358, 20.377], [3.913, 4.784, 16.702], [8.368, 9.887, 11.93], [7.676, 1.027, 20.824], [8.132, 5.131, 16.957], [9.568, 4.363, 15.422], [1.492, 4.744, 9.712], [5.853, 3.286, 19.086], [1.021, 0.618, 17.174], [2.891, 9.833, 16.285], [7.567, 1.676, 13.068], [4.4, 10.366, 14.457], [9.652, 1.928, 14.052], [9.348, 4.123, 18.891]]}, "structure_after_r2SCAN": {"cell_angstrom": [10.5, 10.5, 30.0], "elements": "O Si Si O Si Si O O O O O O O O Si Si O Si O O Si O Si O O O O O O O O O Si Si Si Si O Si O O O O O O O O O Si Si Si O O Si O Si Si Si O O Si O Si O O O O O O O O Si O O O O Hf O Hf Hf O O Hf O O Hf O O O O O O O O O Hf O O O O Hf Hf O Hf Hf Hf O O Hf O Hf O O Hf Hf Hf O Hf O Hf Hf O Hf O O O O O O O O O O O O Hf O O Hf O O Hf Hf O O Na O Na O O Na Na La Na O O La O O La O Na O La O La La O O", "tags": "001111010100100111101010100001111000001110011111100001000101111000001001212112212111211222221112121212211222212222211212111111122121111222211212111111111111111111111111", "positions_angstrom": [[3.792, 8.636, 7.687], [7.759, 6.128, 5.954], [10.31, 2.084, 9.599], [5.102, 8.862, 12.618], [10.403, 8.734, 8.916], [2.1, 9.421, 11.072], [2.529, 9.743, 5.758], [3.907, 5.078, 9.817], [0.84, 8.974, 7.561], [9.945, 7.194, 9.052], [9.82, 1.981, 8.089], [0.315, 0.647, 6.069], [0.731, 9.095, 10.252], [5.934, 2.507, 5.663], [5.158, 8.145, 8.428], [8.371, 10.348, 10.326], [7.826, 3.585, 11.983], [3.07, 1.24, 9.264], [9.506, 1.034, 10.554], [5.305, 6.587, 8.046], [4.179, 2.426, 11.966], [7.894, 6.068, 7.565], [4.114, 5.125, 11.428], [7.062, 10.428, 5.617], [6.821, 3.073, 9.637], [6.581, 5.103, 5.505], [7.075, 1.338, 7.815], [5.059, 8.904, 5.38], [7.426, 7.683, 5.545], [5.272, 8.337, 10.015], [2.917, 7.997, 11.173], [6.87, 0.551, 10.143], [8.079, 3.834, 10.448], [0.003, 4.905, 6.092], [1.467, 10.311, 6.842], [2.9, 5.617, 5.887], [6.392, 8.9, 7.685], [5.436, 4.038, 5.971], [2.564, 4.988, 11.952], [4.931, 6.455, 11.782], [9.688, 3.486, 10.098], [0.161, 3.307, 5.939], [8.515, 2.015, 5.766], [4.936, 3.885, 12.015], [1.839, 10.006, 12.531], [1.394, 2.1, 9.87], [3.711, 2.304, 10.433], [10.29, 2.808, 14.423], [6.162, 1.638, 9.072], [7.073, 1.446, 6.197], [10.377, 5.223, 7.691], [4.625, 1.343, 8.395], [3.629, 8.592, 6.051], [8.299, 5.369, 9.86], [6.535, 8.962, 6.046], [9.963, 1.967, 6.469], [4.356, 5.309, 8.31], [5.076, 1.265, 12.531], [9.2, 5.596, 5.371], [2.134, 4.058, 13.27], [3.033, 10.36, 10.138], [4.511, 8.013, 11.436], [8.987, 9.561, 9.018], [1.372, 5.433, 5.419], [4.016, 4.548, 5.3], [2.956, 5.472, 7.512], [5.168, 4.098, 7.586], [2.117, 0.875, 7.916], [0.837, 2.244, 15.54], [3.246, 7.139, 5.479], [9.157, 5.873, 8.544], [2.929, 2.619, 13.025], [4.05, 6.772, 24.292], [5.64, 8.382, 18.513], [0.552, 9.586, 24.248], [7.322, 7.149, 18.794], [6.596, 5.334, 18.795], [0.552, 2.966, 22.758], [4.052, 8.218, 22.77], [6.548, 0.346, 18.082], [5.804, 4.381, 22.276], [2.412, 4.529, 20.193], [9.015, 6.277, 19.53], [2.486, 4.842, 14.594], [4.051, 2.965, 22.76], [4.116, 5.472, 19.958], [0.254, 6.228, 17.088], [5.804, 9.631, 22.286], [0.551, 4.331, 24.232], [7.549, 9.585, 24.247], [7.554, 4.332, 24.233], [2.302, 4.38, 22.277], [7.639, 3.322, 20.574], [4.085, 8.495, 20.695], [2.451, 9.53, 20.133], [7.549, 1.528, 24.288], [5.213, 8.905, 15.772], [7.549, 6.772, 24.291], [0.602, 3.6, 13.162], [5.8, 5.628, 23.862], [7.95, 1.876, 18.936], [4.049, 1.526, 24.291], [0.552, 8.219, 22.773], [3.908, 8.34, 17.151], [5.988, 1.79, 16.565], [2.302, 1.851, 22.475], [9.302, 7.105, 22.481], [7.551, 8.219, 22.771], [9.3, 9.631, 22.291], [5.824, 9.747, 20.069], [5.8, 7.104, 22.48], [2.301, 9.632, 22.288], [9.3, 5.626, 23.863], [9.3, 0.384, 23.872], [2.301, 5.627, 23.862], [0.492, 8.762, 20.564], [9.137, 9.733, 20.158], [0.551, 1.528, 24.287], [9.579, 4.475, 20.199], [5.801, 0.38, 23.869], [2.502, 3.587, 18.372], [0.254, 7.228, 18.675], [3.906, 2.991, 20.624], [7.566, 7.01, 16.848], [0.641, 3.275, 20.682], [1.973, 0.594, 18.883], [3.597, 6.577, 16.597], [9.3, 1.852, 22.477], [4.055, 9.584, 24.244], [7.477, 8.384, 20.571], [4.052, 4.331, 24.233], [5.868, 3.684, 15.857], [2.13, 8.319, 18.522], [9.58, 0.72, 18.904], [5.641, 4.186, 20.096], [9.302, 4.38, 22.275], [5.799, 1.852, 22.476], [7.55, 2.967, 22.758], [2.302, 7.106, 22.48], [4.197, 0.357, 19.969], [3.548, 1.857, 18.794], [2.301, 0.382, 23.87], [9.106, 8.594, 18.463], [0.551, 6.772, 24.292], [7.21, 7.696, 11.95], [6.37, 0.716, 14.933], [1.561, 6.9, 15.419], [7.894, 2.199, 16.937], [3.942, 1.628, 16.821], [10.141, 9.784, 13.38], [0.532, 3.926, 17.122], [7.569, 9.316, 16.346], [0.956, 1.541, 12.152], [9.662, 9.626, 15.592], [0.879, 5.753, 19.91], [3.791, 4.385, 16.44], [8.293, 9.641, 11.759], [7.49, 0.467, 20.447], [7.964, 4.654, 16.616], [9.348, 3.939, 15.035], [1.474, 4.569, 9.788], [5.596, 2.764, 18.637], [0.71, 0.218, 16.777], [2.578, 9.38, 15.973], [7.429, 1.491, 12.907], [4.096, 10.203, 14.27], [9.611, 1.555, 13.648], [9.22, 3.581, 18.51]]}, "run_times": ["melt and quench of 2 cells with the learned potential PET-MAD, 64 runs (168 atoms): 3,001 to 10,819 s each on 4 vCPUs (AMD EPYC, Intel Xeon).", "r²SCAN relaxation, 126 runs (168 atoms): 140 to 1,086 s each on 16 vCPUs (AMD EPYC, Intel Xeon).", "HSE06 single point, 4 runs (168 atoms): 629 to 934 s each on 16 vCPUs (AMD EPYC, Intel Xeon)."]}